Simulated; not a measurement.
{"material": "amorphous SiO₂/largely crystalline HfO₂ with an oxide layer of Mo, at 3.6×10¹⁴ cations/cm²", "family": "thinner and thicker dipole layers between amorphous silica and largely crystalline hafnia", "design": {"dopant": "Mo", "codopant": null, "share": 50, "cations": 4}, "added_cations_1e14_per_cm2": {"Mo": 3.63}, "method": "Learned potentials made this structure. NEP89 quenched the two films, and PET-MAD relaxed them, and then, with every mass set to 25 u, melted the middle of the stack at 5000 K, held it at 3200 K for 4.5 ps, cooled it to 1400 K in 9 ps and then to 100 K, and relaxed it. r²SCAN at 500 eV (PAW, Γ point, dipole correction) then relaxed it for up to 12 steps, towards 0.12 eV/Å. Atoms tagged 0 stayed where the potentials put them, and those tagged 2 moved as one body. The undoped stacks' and crystalline oxides' values were calculated beforehand in the DFT code, with the same PAW files. A threshold shift is the vacuum step of a blank, which is the same stack with a layer of HfO₂, less this stack's. The blank's layer has as many cations as this one. What HSE06 adds to the blank is taken from a blank with eight. No cell was tested for whether bonds still join the silica to the hafnia.", "check_against_measurements": "At this dose the method failed its check. With La, Al and Y, mean shifts from the blank were 0.165 V off, where predicting no shift gives 0.166, though the three came out in the measured order. From the stack with no layer, which wasn't the check's zero, they were 0.05 V off. The measured values were interpolated or scaled from other doses, and the other elements and quantities are unchecked at this one. No measured shift was compared for Mo.", "limits": "There is no silicon channel, gate metal or fixed charge, and the layer was put at the interface by hand. The potentials have no explicit long-range electrostatics. PET-MAD's energies favour large dipoles more than r²SCAN's do, so it probably exaggerates differences between layers. The slab's free faces can set its gap. The melt's height is fixed by an assumed volume for each oxide, which the added thickness mostly repeats.", "note": "This is one small glass. Its step scatters from glass to glass by 0.6 to 1.2 V, depending on the layer, so only the mean of many is a prediction. A state's shares are as the DFT code divides it among the atoms, and another division would give other shares.", "zero_of_the_shifts": "The blank only adds HfO₂ to HfO₂, which should shift nothing, yet its vacuum step lies 0.21 ± 0.05 V from that of the stack with no layer, for an unknown cause. So the zero of these shifts is unsure by about that much, and those from the blank were mostly more negative than the measured ones. This layer's mean shift is negative from the blank and positive from the stack with no layer, so the calculation doesn't show which way it moves a threshold.", "r2SCAN": {"vacuum_step_hafnia_less_silica_eV": -1.732, "slab_gap_eV": 3.129, "highest_filled_state_shares": {"O": 0.95, "Si": 0.0, "Hf": 0.04, "Mo": 0.0}, "lowest_empty_state_shares": {"O": 0.38, "Si": 0.0, "Hf": 0.06, "Mo": 0.56}, "threshold_shift_V": -0.15, "largest_force_left_eV_per_angstrom": 0.079, "dopants": {"Mo": {"effective_coordination_number": 3.84, "oxygen_bond_angstrom": 1.779, "share_of_its_oxygens_on_Si": 0.12, "share_of_its_oxygens_on_Hf": 0.76}}, "Si_O_Si_bridges": 44, "oxygens_on_one_Si": 8, "O_O_bonds": 0}, "structure_from_the_learned_potentials": {"cell_angstrom": [10.5, 10.5, 29.0], "elements": "O O Si O O O O Si O O O Si O O O Si O Si Si O O O O O O O Si O Si Si O O O Si O O Si O Si O Si O O O O Si O O Si O Si O O O O Si O O Si O O Si Si O O Si Si O Si Si O O O Hf O Hf O Hf Hf Hf Hf Hf O O O O O Hf O O O O O O O Hf O Hf O Hf O Hf O O Hf O Hf O Hf O O O Hf O O O O Hf O O O O O Hf O Hf Hf O O O Hf O Hf O O O O Hf O Hf O O O O O Mo O Mo O O O Mo O Mo O O O O O O", "tags": "0111011001111001111101001101100101010000011001100000110001111011000011011112221212222212111212112221222111221211112221221212112112111111222221211111111111111111", "positions_angstrom": [[8.967, 6.445, 8.388], [10.114, 0.13, 13.486], [2.448, 2.912, 11.874], [4.997, 6.877, 9.852], [9.405, 0.626, 8.274], [7.731, 5.472, 12.8], [9.106, 4.888, 10.441], [9.169, 3.607, 6.519], [5.308, 5.463, 5.56], [5.858, 3.223, 14.177], [8.485, 8.787, 12.502], [7.37, 8.574, 11.36], [3.411, 7.844, 11.74], [7.286, 8.563, 8.151], [1.901, 3.538, 7.8], [1.159, 0.408, 13.152], [7.428, 9.867, 10.326], [2.059, 4.365, 9.2], [8.89, 10.404, 9.65], [2.695, 9.533, 9.842], [4.008, 9.13, 7.64], [3.653, 4.705, 9.342], [6.119, 5.39, 7.992], [0.86, 5.498, 9.061], [4.309, 10.413, 11.643], [8.172, 9.514, 14.962], [3.455, 10.267, 8.636], [6.337, 1.728, 10.972], [3.051, 9.378, 11.409], [6.698, 5.622, 6.441], [3.082, 10.198, 5.478], [9.069, 1.1, 10.739], [2.336, 0.606, 7.812], [8.628, 10.034, 13.53], [7.866, 4.524, 6.093], [1.378, 1.786, 12.317], [9.377, 0.523, 6.647], [7.292, 7.122, 6.085], [1.704, 3.716, 6.198], [3.676, 7.601, 5.345], [1.979, 0.696, 6.217], [1.726, 9.703, 12.246], [5.921, 8.227, 11.919], [3.804, 6.419, 7.524], [4.608, 0.813, 9.158], [2.932, 4.323, 14.751], [7.622, 0.703, 12.995], [8.884, 2.026, 6.194], [8.414, 7.812, 9.062], [9.402, 3.874, 8.104], [4.685, 5.792, 8.716], [0.396, 0.261, 6.069], [1.72, 3.661, 10.625], [2.781, 3.786, 13.225], [2.661, 4.949, 5.635], [9.754, 5.168, 9.009], [0.123, 4.007, 5.836], [1.502, 5.116, 15.031], [7.805, 1.621, 11.672], [4.952, 5.716, 12.215], [7.791, 7.306, 10.454], [7.172, 8.71, 6.517], [8.763, 4.59, 11.955], [3.853, 2.39, 11.278], [8.358, 9.813, 6.148], [4.127, 9.036, 6.024], [3.829, 6.07, 5.942], [2.122, 2.226, 5.641], [4.824, 7.109, 11.45], [4.819, 1.198, 10.76], [5.762, 9.239, 5.851], [9.576, 8.92, 9.428], [5.608, 3.169, 17.053], [8.246, 6.515, 16.795], [7.285, 1.258, 15.932], [3.829, 9.48, 22.121], [0.328, 5.598, 23.6], [2.076, 1.643, 23.224], [1.881, 6.155, 19.62], [7.325, 4.236, 22.131], [5.426, 6.096, 19.61], [2.078, 6.895, 23.229], [9.067, 5.646, 21.649], [7.329, 8.044, 23.655], [9.065, 0.395, 21.637], [0.327, 8.041, 23.651], [0.063, 7.034, 19.509], [0.327, 4.232, 22.126], [7.481, 9.332, 20.061], [2.486, 2.254, 18.286], [7.115, 4.591, 20.07], [5.58, 8.365, 21.84], [0.437, 4.527, 20.043], [2.076, 5.645, 21.645], [9.074, 3.127, 18.835], [1.964, 0.394, 19.407], [7.324, 2.791, 23.653], [7.326, 9.482, 22.121], [9.074, 3.119, 21.837], [8.957, 5.147, 19.509], [9.076, 8.365, 21.837], [0.326, 9.481, 22.122], [7.321, 0.349, 23.595], [9.339, 3.854, 15.076], [9.17, 8.564, 19.253], [0.52, 1.814, 19.62], [9.073, 1.645, 23.223], [5.575, 3.119, 21.839], [2.212, 1.249, 16.275], [5.578, 5.648, 21.647], [5.451, 7.311, 14.427], [3.905, 10.168, 19.976], [7.585, 9.825, 16.789], [7.07, 1.563, 19.998], [3.828, 0.346, 23.594], [2.078, 3.116, 21.834], [0.327, 2.789, 23.646], [9.06, 1.311, 19.695], [5.574, 0.396, 21.635], [3.827, 8.04, 23.651], [6.416, 8.027, 16.865], [2.077, 8.366, 21.837], [2.069, 4.887, 18.046], [5.578, 6.895, 23.233], [4.479, 0.992, 15.654], [6.03, 5.28, 13.82], [5.575, 1.642, 23.224], [4.958, 5.648, 17.686], [1.99, 10.277, 17.578], [0.319, 0.348, 23.594], [3.852, 3.771, 18.041], [9.506, 6.634, 15.074], [0.552, 3.33, 18.161], [3.598, 7.793, 16.44], [3.116, 3.206, 15.914], [8.85, 0.089, 18.186], [7.324, 5.599, 23.611], [9.076, 6.896, 23.233], [3.824, 2.788, 23.653], [3.827, 4.232, 22.128], [2.074, 0.393, 21.641], [3.692, 7.093, 19.712], [3.827, 5.598, 23.603], [4.693, 2.136, 19.214], [8.997, 8.352, 17.255], [10.247, 5.14, 14.511], [7.756, 6.745, 18.882], [5.553, 0.691, 19.563], [10.234, 4.911, 12.705], [0.54, 2.26, 16.524], [8.3, 3.072, 12.143], [5.041, 6.992, 16.117], [5.936, 0.016, 17.975], [5.79, 2.144, 15.635], [1.965, 0.487, 14.519], [4.165, 5.321, 15.004], [0.265, 9.718, 19.98], [9.576, 5.217, 17.536], [4.035, 4.542, 19.92], [6.856, 5.622, 15.703]]}, "structure_after_r2SCAN": {"cell_angstrom": [10.5, 10.5, 29.0], "elements": "O O Si O O O O Si O O O Si O O O Si O Si Si O O O O O O O Si O Si Si O O O Si O O Si O Si O Si O O O O Si O O Si O Si O O O O Si O O Si O O Si Si O O Si Si O Si Si O O O Hf O Hf O Hf Hf Hf Hf Hf O O O O O Hf O O O O O O O Hf O Hf O Hf O Hf O O Hf O Hf O Hf O O O Hf O O O O Hf O O O O O Hf O Hf Hf O O O Hf O Hf O O O O Hf O Hf O O O O O Mo O Mo O O O Mo O Mo O O O O O O", "tags": "0111011001111001111101001101100101010000011001100000110001111011000011011112221212222212111212112221222111221211112221221212112112111111222221211111111111111111", "positions_angstrom": [[8.967, 6.445, 8.388], [10.171, 0.16, 13.444], [2.527, 2.952, 11.909], [5.016, 6.843, 9.881], [9.405, 0.626, 8.274], [7.822, 5.47, 12.86], [9.142, 4.888, 10.462], [9.169, 3.607, 6.519], [5.308, 5.463, 5.56], [5.934, 3.278, 14.266], [8.512, 8.796, 12.553], [7.422, 8.581, 11.388], [3.474, 7.86, 11.761], [7.286, 8.563, 8.151], [1.901, 3.538, 7.8], [1.23, 0.46, 13.218], [7.465, 9.865, 10.346], [2.061, 4.364, 9.206], [8.917, 10.402, 9.654], [2.725, 9.566, 9.887], [4.008, 9.13, 7.64], [3.655, 4.701, 9.328], [6.119, 5.39, 7.992], [0.86, 5.498, 9.061], [4.401, 10.424, 11.646], [8.291, 9.594, 15.025], [3.455, 10.267, 8.636], [6.391, 1.737, 10.956], [3.13, 9.403, 11.448], [6.698, 5.622, 6.441], [3.082, 10.198, 5.478], [9.109, 1.094, 10.743], [2.336, 0.606, 7.812], [8.688, 10.065, 13.554], [7.866, 4.524, 6.093], [1.471, 1.823, 12.37], [9.377, 0.523, 6.647], [7.292, 7.122, 6.085], [1.704, 3.716, 6.198], [3.676, 7.601, 5.345], [1.979, 0.696, 6.217], [1.871, 9.747, 12.374], [5.974, 8.227, 11.936], [3.804, 6.419, 7.524], [4.608, 0.813, 9.158], [3.025, 4.373, 14.801], [7.665, 0.712, 13.003], [8.884, 2.026, 6.194], [8.414, 7.812, 9.062], [9.402, 3.874, 8.104], [4.685, 5.792, 8.716], [0.396, 0.261, 6.069], [1.77, 3.69, 10.663], [2.891, 3.81, 13.275], [2.661, 4.949, 5.635], [9.754, 5.168, 9.009], [0.123, 4.007, 5.836], [1.578, 5.132, 15.084], [7.85, 1.627, 11.676], [5.048, 5.75, 12.302], [7.835, 7.315, 10.476], [7.172, 8.71, 6.517], [8.837, 4.587, 11.988], [3.911, 2.405, 11.284], [8.358, 9.813, 6.148], [4.127, 9.036, 6.024], [3.829, 6.07, 5.942], [2.122, 2.226, 5.641], [4.879, 7.107, 11.48], [4.867, 1.211, 10.748], [5.762, 9.239, 5.851], [9.588, 8.916, 9.418], [5.703, 3.27, 17.126], [8.379, 6.605, 16.883], [7.337, 1.324, 15.996], [3.955, 9.651, 22.271], [0.453, 5.77, 23.751], [2.202, 1.814, 23.374], [2.002, 6.274, 19.752], [7.45, 4.407, 22.281], [5.539, 6.186, 19.729], [2.203, 7.066, 23.379], [9.193, 5.817, 21.799], [7.455, 8.214, 23.806], [9.191, 0.566, 21.788], [0.453, 8.212, 23.802], [0.202, 7.179, 19.634], [0.452, 4.404, 22.276], [7.644, 9.512, 20.201], [2.602, 2.378, 18.413], [7.23, 4.741, 20.217], [5.706, 8.536, 21.99], [0.561, 4.675, 20.187], [2.202, 5.816, 21.796], [9.186, 3.241, 18.998], [2.084, 0.543, 19.543], [7.45, 2.962, 23.803], [7.452, 9.653, 22.271], [9.199, 3.29, 21.987], [9.072, 5.27, 19.644], [9.202, 8.536, 21.987], [0.452, 9.652, 22.272], [7.447, 0.52, 23.745], [9.42, 3.913, 15.181], [9.296, 8.689, 19.355], [0.631, 1.941, 19.762], [9.198, 1.816, 23.373], [5.701, 3.29, 21.99], [2.288, 1.341, 16.389], [5.704, 5.818, 21.797], [5.542, 7.374, 14.501], [4.044, 10.316, 20.12], [7.728, 9.919, 16.863], [7.195, 1.701, 20.151], [3.954, 0.517, 23.744], [2.204, 3.287, 21.984], [0.453, 2.96, 23.796], [9.172, 1.402, 19.81], [5.7, 0.567, 21.786], [3.953, 8.211, 23.801], [6.562, 8.117, 16.927], [2.203, 8.537, 21.987], [2.191, 4.998, 18.178], [5.704, 7.066, 23.384], [4.521, 1.061, 15.786], [6.133, 5.33, 13.909], [5.7, 1.812, 23.374], [5.086, 5.758, 17.792], [2.091, 10.394, 17.734], [0.444, 0.519, 23.744], [3.968, 3.882, 18.146], [9.602, 6.662, 15.148], [0.661, 3.456, 18.297], [3.765, 7.928, 16.511], [3.205, 3.284, 15.996], [8.983, 0.197, 18.273], [7.449, 5.77, 23.761], [9.201, 7.067, 23.383], [3.949, 2.959, 23.803], [3.953, 4.403, 22.278], [2.2, 0.564, 21.791], [3.817, 7.196, 19.851], [3.952, 5.769, 23.753], [4.839, 2.238, 19.285], [9.13, 8.444, 17.354], [10.327, 5.169, 14.553], [7.894, 6.875, 18.997], [5.698, 0.805, 19.689], [10.301, 4.893, 12.748], [0.633, 2.367, 16.687], [8.355, 3.073, 12.16], [5.176, 7.075, 16.197], [6.099, 0.106, 18.114], [5.841, 2.212, 15.73], [1.932, 0.597, 14.643], [4.249, 5.383, 15.07], [0.367, 9.877, 20.122], [9.688, 5.32, 17.678], [4.172, 4.642, 20.041], [6.973, 5.714, 15.78]]}, "run_times": ["melt and quench of 2 cells with the learned potential PET-MAD, 64 runs (160 atoms): 2,015 to 5,347 s each on 4 vCPUs (AMD EPYC, Intel Xeon).", "r²SCAN relaxation, 128 runs (160 atoms): 120 to 696 s each on 16 vCPUs (AMD EPYC, Intel Xeon).", "HSE06 single point, 4 runs (160 atoms): 704 to 788 s each on 16 vCPUs (AMD EPYC, Intel Xeon)."]}